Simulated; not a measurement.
{"formula": "Rb4PoO", "space_group": "Cmcm", "property": "refractive index and optical absorption", "method": {"name": "r²SCAN+rVV10 by independent particles, moved to HSE06's gap, without excitons, local fields, phonons or spin–orbit coupling", "program": "dft", "known_error": "In our tests on 54 crystals with direct gaps over 1.2 eV, it missed the refractive index measured below the gap by 3% on average, while Abbe numbers were about a quarter too high, and absorption near the edge was often only half the measured."}, "notes": ["If p, d or f levels of Po form a band edge, spin–orbit coupling mixes them, which can brighten a weak or forbidden transition, though not one that parity forbids, and can shrink the spread between polarisations.", "The onsets share the error of HSE06's gap. In our tests on 150 semiconductors to which it gave 1 to 4 eV, HSE06 missed the measured gap by 0.3 eV on average, and was up to about 1 eV too narrow in ionic ones.", "The remaining notes are on the crystal's structure and ground state.", "Nearly all the compounds of Po from which the hull is built are copies of like elements' compounds, so a missing competing phase is likelier than usual."], "caution": "Some of these results are doubtful; see the notes after them.", "structure": {"cell": {"a": 5.75, "b": 19.111, "c": 7.939}, "sites": [["Rb", "4a", 0, 0, 0], ["Rb", "4c", 0, 0.4203, 0.25], ["Rb", "8f", 0, 0.1899, 0.5074], ["Po", "4c", 0, 0.6229, 0.25], ["O", "4c", 0, 0.8975, 0.25]], "relaxed_in": "r²SCAN+rVV10", "starting_structure": "a guess, made by putting other elements into another crystal's structure, with its cell estimated from like compounds, by learned potentials and a fit to DFT's volumes"}, "values": {"refractive_index_at_long_wavelengths": 1.96, "electronic_permittivity": 3.85, "refractive_index_at_589_nm": 2.12, "refractive_index_at_589_nm_by_polarisation": {"along a": 2.06, "along b": 2.16, "along c": 2.15}, "birefringence_at_long_wavelengths": 0.069, "birefringence_at_589_nm": 0.101, "abbe_number": null, "onset_of_direct_absorption_at_1_per_μm_eV": 2.02, "onset_above_band_gap_eV": 0.21, "onset_of_direct_absorption_at_10_per_μm_eV": 3.15, "direct_absorption_at_589_nm_per_μm": 1.2, "efficiency_of_an_ideal_solar_cell_0.5_μm_thick_by_direct_absorption_percent": 18.2}, "ground_state": {"method": "r²SCAN+rVV10", "program": "dft", "energy_above_hull_meV_per_atom": 16, "magnetic_order": "none"}, "notes_on_the_results": {"notes": ["Every transition is moved up by 0.75 eV, which makes the least direct gap 1.86 eV, as in HSE06. The band gap in HSE06 is 1.81 eV, and without phonons nothing is absorbed between the two.", "The transition across r²SCAN+rVV10's least direct gap, at Γ, is weak: its Kane energy 2|p|²/m is 0.28 eV, as a mean over polarisations (0.00 along a, 0.00 along b and 0.83 along c). The first transition at that point whose mean Kane energy is 1 eV or more lies 0.92 eV higher.", "Some polarisation reaches 1 per μm at 1.91 eV, and at 2.39 eV all of them do, a spread of 0.48 eV. By axis, it is first reached at 2.39 eV along a, 2.02 eV along b and 1.91 eV along c.", "Up to 9 eV, the mean ε₂, smoothed by 0.1 eV, has peaks of 2.4 at 3.3 eV, 3.3 at 4.4 eV and 6.5 at 5.4 eV.", "Light of 589 nm lies above the direct gap, so the index there is the real part of a complex one, which we haven't tested and which can change fast with the wavelength. The mean index rises by 0.0799 from 656 to 486 nm, for an Abbe number of 14.1, which doesn't count, since the crystal absorbs at or near those wavelengths.", "Sunlight (AM1.5G) offers 19.4 mA/cm² above the band gap of 1.81 eV, of which a film 500 nm thick on a mirror, with no reflection at its front, absorbs 13.2. With only the radiative loss of a perfect absorber with that gap, a film's efficiency would be 18.2%.", "Spin–orbit coupling, which is left out, narrows the least direct gap by 0.06 eV, and may move the onsets by as much.", "The remaining notes are on the crystal's structure and ground state.", "Spin–orbit coupling narrows the gap in r²SCAN+rVV10 little, if at all. In our tests on such compounds of Pb, Bi or Po, that gap was typically 20 to 30% narrower than HSE06's, which may itself be too wide."]}, "run_times": {"this_property": ["HSE06 single point (12 atoms, 48 k-points): 30 s on 32 vCPUs (Intel Xeon).", "r²SCAN+rVV10 single point with independent-particle optics, 2 runs (12 atoms, 48 k-points): 74 s (1 k-point for the optics, 21 empty bands) and 13 min (74 empty bands, k·p interpolation between the k-points) on 4 vCPUs (Intel Xeon).", "Together these used 75 vCPU-minutes."]}}